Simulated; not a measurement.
{"series": "Responses to fields and strains: Hf0.5Zr0.5O2 with 2 X on cation sites, in a cell of 32 formula units, as a (111) film at 0% strain", "what_changes": "the element X", "about": "These values are gathered from the members' own records, and the series may have further members that aren't given here. A pair of members is compared in the methods that have both. The methods disagree on it if two put it in opposite orders, each by more than any stated margin, and it's otherwise too close to tell if one is within that margin. Signs are counted likewise. A percentage is null where the mean size is within the margin. Agreement between methods doesn't show that they're right.", "quantities": [{"quantity": "the polar phase's static permittivity normal to the film", "methods_and_checks": ["DFT, for one domain at 0 K, from structures that the learned potential PET-MAD proposed. Each functional has its own relaxations. Against measurements, the static permittivity of stress-free cells in r²SCAN+rVV10 had errors of −31 to +145% (8 values) in HfO2 and its alloys and −11 to +27% (6 values) in ZrO2 and its alloys."], "members": [{"member": "Si", "r²SCAN+rVV10": 25.2, "r²SCAN": 26.1, "PBEsol": 26.6, "LDA": 25.7}, {"member": "Ge", "r²SCAN+rVV10": 25.0, "r²SCAN": 26.4, "PBEsol": 26.1, "LDA": 24.1}, {"member": "Ce", "r²SCAN+rVV10": 24.3, "r²SCAN": 25.1, "PBEsol": 25.7, "LDA": 24.2}, {"member": "Ti", "r²SCAN+rVV10": 24.9, "r²SCAN": 25.9, "PBEsol": 26.3, "LDA": 24.5}, {"member": "Sn", "r²SCAN+rVV10": 22.4, "r²SCAN": 23.1, "PBEsol": 23.7, "LDA": 22.3}], "agreement": {"margin": 0.3, "all methods": {"on_each_member's_sign": {"agree": 5, "disagree": 0}, "on_each_pair's_order": {"agree": 5, "disagree": 1, "too_close_to_tell": 4}}, "r²SCAN against r²SCAN+rVV10": {"on_each_member's_sign": {"agree": 5, "disagree": 0}, "on_each_pair's_order": {"agree": 7, "disagree": 0, "too_close_to_tell": 3}, "mean_difference": 0.96, "mean_absolute_difference_as_percent_of_the_mean_size": 3.9, "mean_absolute_difference_in_changes_between_members_as_percent_of_their_mean_size": 25.4}, "PBEsol against r²SCAN+rVV10": {"on_each_member's_sign": {"agree": 5, "disagree": 0}, "on_each_pair's_order": {"agree": 7, "disagree": 0, "too_close_to_tell": 3}, "mean_difference": 1.32, "mean_absolute_difference_as_percent_of_the_mean_size": 5.4, "mean_absolute_difference_in_changes_between_members_as_percent_of_their_mean_size": 11.1}, "LDA against r²SCAN+rVV10": {"on_each_member's_sign": {"agree": 5, "disagree": 0}, "on_each_pair's_order": {"agree": 5, "disagree": 0, "too_close_to_tell": 5}, "mean_difference": -0.2, "mean_absolute_difference_as_percent_of_the_mean_size": 1.6, "mean_absolute_difference_in_changes_between_members_as_percent_of_their_mean_size": 49.2}}}, {"quantity": "the polar phase's e33, in C/m²", "methods_and_checks": ["DFT, for one domain at 0 K, from structures that the learned potential PET-MAD proposed. Each functional has its own relaxations. Signs are for an axis along the polarisation, as counted from the fluorite structure. This quantity wasn't checked against measurements in HfO2 or ZrO2."], "members": [{"member": "Si", "r²SCAN+rVV10": -1.67, "r²SCAN": -1.72, "PBEsol": -1.61, "LDA": -1.62}, {"member": "Ge", "r²SCAN+rVV10": -1.85, "r²SCAN": -1.83, "PBEsol": -1.74, "LDA": -1.84}, {"member": "Ce", "r²SCAN+rVV10": -1.56, "r²SCAN": -1.39, "PBEsol": -1.46, "LDA": -1.65}, {"member": "Ti", "r²SCAN+rVV10": -1.82, "r²SCAN": -1.87, "PBEsol": -1.7, "LDA": -1.72}, {"member": "Sn", "r²SCAN+rVV10": -1.82, "r²SCAN": -1.84, "PBEsol": -1.71, "LDA": -1.79}], "agreement": {"margin": 0.015, "all methods": {"on_each_member's_sign": {"agree": 5, "disagree": 0}, "on_each_pair's_order": {"agree": 6, "disagree": 3, "too_close_to_tell": 1}}, "r²SCAN against r²SCAN+rVV10": {"on_each_member's_sign": {"agree": 5, "disagree": 0}, "on_each_pair's_order": {"agree": 7, "disagree": 1, "too_close_to_tell": 2}, "mean_difference": 0.014, "mean_absolute_difference_as_percent_of_the_mean_size": 3.6, "mean_absolute_difference_in_changes_between_members_as_percent_of_their_mean_size": 69.9}, "PBEsol against r²SCAN+rVV10": {"on_each_member's_sign": {"agree": 5, "disagree": 0}, "on_each_pair's_order": {"agree": 9, "disagree": 0, "too_close_to_tell": 1}, "mean_difference": 0.1, "mean_absolute_difference_as_percent_of_the_mean_size": 5.7, "mean_absolute_difference_in_changes_between_members_as_percent_of_their_mean_size": 17.8}, "LDA against r²SCAN+rVV10": {"on_each_member's_sign": {"agree": 5, "disagree": 0}, "on_each_pair's_order": {"agree": 8, "disagree": 1, "too_close_to_tell": 1}, "mean_difference": 0.02, "mean_absolute_difference_as_percent_of_the_mean_size": 3.2, "mean_absolute_difference_in_changes_between_members_as_percent_of_their_mean_size": 57.5}}}, {"quantity": "the polar phase's d33 with its plane clamped, in pm/V", "methods_and_checks": ["DFT, for one domain at 0 K, from structures that the learned potential PET-MAD proposed. Each functional has its own relaxations. Signs are for an axis along the polarisation, as counted from the fluorite structure. This quantity wasn't checked against measurements in HfO2 or ZrO2."], "members": [{"member": "Si", "r²SCAN+rVV10": -3.95, "r²SCAN": -6.59, "PBEsol": -3.66, "LDA": -1.89}, {"member": "Ge", "r²SCAN+rVV10": -3.91, "r²SCAN": -5.11, "PBEsol": -3.64, "LDA": -2.44}, {"member": "Ce", "r²SCAN+rVV10": -2.64, "r²SCAN": -2.91, "PBEsol": -2.49, "LDA": -2.12}, {"member": "Ti", "r²SCAN+rVV10": -2.01, "r²SCAN": -2.71, "PBEsol": -1.7, "LDA": -1.27}, {"member": "Sn", "r²SCAN+rVV10": -2.54, "r²SCAN": -3.09, "PBEsol": -2.39, "LDA": -1.93}], "agreement": {"margin": 0.05, "all methods": {"on_each_member's_sign": {"agree": 5, "disagree": 0}, "on_each_pair's_order": {"agree": 6, "disagree": 3, "too_close_to_tell": 1}}, "r²SCAN against r²SCAN+rVV10": {"on_each_member's_sign": {"agree": 5, "disagree": 0}, "on_each_pair's_order": {"agree": 8, "disagree": 1, "too_close_to_tell": 1}, "mean_difference": -1.07, "mean_absolute_difference_as_percent_of_the_mean_size": 35.6, "mean_absolute_difference_in_changes_between_members_as_percent_of_their_mean_size": 102.7}, "PBEsol against r²SCAN+rVV10": {"on_each_member's_sign": {"agree": 5, "disagree": 0}, "on_each_pair's_order": {"agree": 9, "disagree": 0, "too_close_to_tell": 1}, "mean_difference": 0.234, "mean_absolute_difference_as_percent_of_the_mean_size": 7.8, "mean_absolute_difference_in_changes_between_members_as_percent_of_their_mean_size": 8.8}, "LDA against r²SCAN+rVV10": {"on_each_member's_sign": {"agree": 5, "disagree": 0}, "on_each_pair's_order": {"agree": 7, "disagree": 1, "too_close_to_tell": 2}, "mean_difference": 1.08, "mean_absolute_difference_as_percent_of_the_mean_size": 35.9, "mean_absolute_difference_in_changes_between_members_as_percent_of_their_mean_size": 75.0}}}, {"quantity": "the tetragonal phase's static permittivity normal to the film, with its fourfold axis at about 55° to the film's normal", "methods_and_checks": ["DFT, for one domain at 0 K, from structures that the learned potential PET-MAD proposed. Each functional has its own relaxations. Against measurements, the static permittivity of stress-free cells in r²SCAN+rVV10 had errors of −31 to +145% (8 values) in HfO2 and its alloys and −11 to +27% (6 values) in ZrO2 and its alloys."], "members": [{"member": "Si", "note": "In every method the tetragonal cell has distorted with the cell's own period, and only 53 to 57% of the Hf and Zr that could have eight bonds keep them. That can halve its permittivity.", "r²SCAN+rVV10": 35.2, "r²SCAN": 37.0, "PBEsol": 35.7, "LDA": 33.4}, {"member": "Ge", "note": "In r²SCAN the tetragonal cell has distorted with the cell's own period, and only 60% of the Hf and Zr that could have eight bonds keep them. That can halve its permittivity. The other methods are in a less distorted form.", "r²SCAN+rVV10": 49.3, "r²SCAN": 42.8, "PBEsol": 46.7, "LDA": 38.2}, {"member": "Ce", "r²SCAN+rVV10": 66.0, "r²SCAN": 88.5, "PBEsol": 65.9, "LDA": 46.5}, {"member": "Ti", "note": "In r²SCAN+rVV10, r²SCAN and PBEsol the tetragonal cell has distorted with the cell's own period, and only 53 to 70% of the Hf and Zr that could have eight bonds keep them. That can halve its permittivity.", "r²SCAN+rVV10": 39.1, "r²SCAN": 35.4, "PBEsol": 41.2, "LDA": 37.3}, {"member": "Sn", "r²SCAN+rVV10": 78.6, "r²SCAN": 61.5, "PBEsol": 79.9, "LDA": 60.1}], "agreement": {"margin": 0.6, "all methods": {"on_each_member's_sign": {"agree": 5, "disagree": 0}, "on_each_pair's_order": {"agree": 8, "disagree": 2}}, "r²SCAN against r²SCAN+rVV10": {"on_each_member's_sign": {"agree": 5, "disagree": 0}, "on_each_pair's_order": {"agree": 8, "disagree": 2}, "mean_difference": -0.6, "mean_absolute_difference_as_percent_of_the_mean_size": 19.2, "mean_absolute_difference_in_changes_between_members_as_percent_of_their_mean_size": 77.0}, "PBEsol against r²SCAN+rVV10": {"on_each_member's_sign": {"agree": 5, "disagree": 0}, "on_each_pair's_order": {"agree": 10, "disagree": 0}, "mean_difference": 0.24, "mean_absolute_difference_as_percent_of_the_mean_size": 2.5, "mean_absolute_difference_in_changes_between_members_as_percent_of_their_mean_size": 9.5}, "LDA against r²SCAN+rVV10": {"on_each_member's_sign": {"agree": 5, "disagree": 0}, "on_each_pair's_order": {"agree": 10, "disagree": 0}, "mean_difference": -10.5, "mean_absolute_difference_as_percent_of_the_mean_size": 19.6, "mean_absolute_difference_in_changes_between_members_as_percent_of_their_mean_size": 45.8}}}, {"quantity": "the monoclinic phase's static permittivity normal to the film, with its long axis (when stress-free) at about 55° to the film's normal, its twofold axis at about 55° to the film's normal and the normal within its acute angle", "methods_and_checks": ["DFT, for one domain at 0 K, from structures that the learned potential PET-MAD proposed. Each functional has its own relaxations. Against measurements, the static permittivity of stress-free cells in r²SCAN+rVV10 had errors of −31 to +145% (8 values) in HfO2 and its alloys and −11 to +27% (6 values) in ZrO2 and its alloys."], "members": [{"member": "Ge", "note": "In every method the monoclinic cell lies 26 to 29% of the way from the pure phase to the polar phase, so its permittivity can be far from an undistorted one's.", "r²SCAN+rVV10": 22.7, "r²SCAN": 23.9, "PBEsol": 22.8, "LDA": 21.5}, {"member": "Ce", "note": "In every method the monoclinic cell lies 34 to 39% of the way from the pure phase to the tetragonal phase, so its permittivity can be far from an undistorted one's.", "r²SCAN+rVV10": 27.4, "r²SCAN": 24.8, "PBEsol": 27.1}, {"member": "Ti", "note": "In r²SCAN+rVV10, r²SCAN and LDA the monoclinic cell lies 26 to 30% of the way from the pure phase to the polar phase or the tetragonal phase, so its permittivity can be far from an undistorted one's.", "r²SCAN+rVV10": 22.1, "r²SCAN": 22.4, "PBEsol": 22.8, "LDA": 21.9}, {"member": "Sn", "note": "In every method the monoclinic cell lies 25 to 32% of the way from the pure phase to the polar phase or the tetragonal phase, so its permittivity can be far from an undistorted one's.", "r²SCAN+rVV10": 21.1, "r²SCAN": 21.4, "PBEsol": 21.8, "LDA": 20.8}], "agreement": {"margin": 0.2, "all methods": {"on_each_member's_sign": {"agree": 4, "disagree": 0}, "on_each_pair's_order": {"agree": 5, "disagree": 1}}, "r²SCAN against r²SCAN+rVV10": {"on_each_member's_sign": {"agree": 4, "disagree": 0}, "on_each_pair's_order": {"agree": 6, "disagree": 0}, "mean_difference": -0.2, "mean_absolute_difference_as_percent_of_the_mean_size": 4.7, "mean_absolute_difference_in_changes_between_members_as_percent_of_their_mean_size": 58.5}, "PBEsol against r²SCAN+rVV10": {"on_each_member's_sign": {"agree": 4, "disagree": 0}, "on_each_pair's_order": {"agree": 5, "disagree": 0, "too_close_to_tell": 1}, "mean_difference": 0.3, "mean_absolute_difference_as_percent_of_the_mean_size": 1.9, "mean_absolute_difference_in_changes_between_members_as_percent_of_their_mean_size": 18.5}, "LDA against r²SCAN+rVV10": {"on_each_member's_sign": {"agree": 3, "disagree": 0}, "on_each_pair's_order": {"agree": 2, "disagree": 1}, "mean_difference": -0.567, "mean_absolute_difference_as_percent_of_the_mean_size": 2.6, "mean_absolute_difference_in_changes_between_members_as_percent_of_their_mean_size": 62.5}}}]}